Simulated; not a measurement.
{"formula": "Li2O2", "space_group": "R3m", "property": "spin–orbit splittings at the band edges", "method": {"name": "r²SCAN with spin–orbit coupling", "program": "dft", "known_error": "In our tests on 11 semiconductors with no atom heavier than tellurium, r²SCAN's split-off energies were typically 5% under the measured ones (in Carrier and Wei, arXiv:cond-mat/0403409), while its gaps are usually too narrow, and its spin splittings have had only one test against measurement (Sakano et al., arXiv:1205.3005)."}, "notes": ["The bands, and so the gap, were made self-consistent with spin–orbit coupling, with no atom moved.", "Coordinates of k are in the reciprocal axes of the conventional cell.", "The remaining notes are on the crystal's structure and ground state.", "The gap in r²SCAN is typically 20 to 30% too narrow, by our tests."], "caution": "The crystal's structure or ground state is in some doubt; see the notes after the results.", "values": {"r²SCAN_gap_without_the_coupling_eV": 2.59, "r²SCAN_gap_with_the_coupling_eV": 2.57, "valence_top_at": "zone-boundary point k = (0, 0, 1.5)", "conduction_bottom_at": "zone-boundary point k = (0, 0, 1.5)", "valence_spin_splitting_meV": 0, "valence_spin_splitting_coefficient_α_eV_Å": "under 0.05", "conduction_spin_splitting_meV": 0, "conduction_spin_splitting_coefficient_α_eV_Å": "under 0.05"}, "measured": ["Measured on Li2O2 (P63/mmc): optical gap 3.0 eV (powder, 295 K, UV/Vis diffuse reflectance)."], "structure": {"cell": {"a": 3.085, "c": 11.797}, "sites": [["Li", "3a", 0, 0, 0], ["Li", "3a", 0, 0, 0.182], ["O", "3a", 0, 0, 0.4458], ["O", "3a", 0, 0, 0.5758]], "relaxed_in": "r²SCAN", "starting_structure": "a calculated one from the Alexandria database"}, "ground_state": {"method": "r²SCAN", "program": "dft", "energy_above_hull_meV_per_atom": 74, "magnetic_order": "none"}, "notes_on_the_results": {"notes": ["Without the coupling, neither edge is a threefold level that lies clear of the other bands, so no split-off energy is given.", "Spins at the valence edge: the band's two branches lie within 1 meV of each other. Near the zone-boundary point k = (0, 0, 1.5) they have no splitting that is linear in k, or one with a coefficient under 0.05 eV Å.", "Spins at the conduction edge: the band's two branches lie within 1 meV of each other. Near the zone-boundary point k = (0, 0, 1.5) they have no splitting that is linear in k, or one with a coefficient under 0.05 eV Å.", "The remaining notes are on the crystal's structure and ground state.", "The crystal lies 74 meV per atom above another structure of this formula, one from the Materials Project in space group P6_3/mmc."]}, "run_times": {"this_property": ["r²SCAN+SOC single point with band energies (4 atoms, 320 k-points, with a search for the band edges over many further k-points): 8 s on 4 vCPUs (Intel Xeon)."]}}